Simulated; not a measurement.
{"material": "amorphous SiO₂/largely crystalline HfO₂ with an oxide layer of Ho, at 10.9×10¹⁴ cations/cm²", "family": "thinner and thicker dipole layers between amorphous silica and largely crystalline hafnia", "design": {"dopant": "Ho", "codopant": null, "share": 50, "cations": 12}, "added_cations_1e14_per_cm2": {"Ho": 10.88}, "method": "Learned potentials made this structure. NEP89 quenched the two films, and PET-MAD relaxed them, and then, with every mass set to 25 u, melted the middle of the stack at 5000 K, held it at 3200 K for 4.5 ps, cooled it to 1400 K in 9 ps and then to 100 K, and relaxed it. r²SCAN in our DFT code at 500 eV (PAW, Γ point, dipole correction) then relaxed it for up to 12 steps, towards 0.12 eV/Å. Atoms tagged 0 stayed where the potentials put them, and those tagged 2 moved as one body. The undoped stacks' and crystalline oxides' values were calculated beforehand in our DFT code, with the same PAW files. A threshold shift is the vacuum step of a blank, which is the same stack with a layer of HfO₂, less this stack's. The learned potential is poor for open 4f shells, so it melted Y in place of Ho, and only the DFT relaxation tells the two apart. There Ho is trivalent, with its 4f electrons held in the core, so their levels are left out of the gap. The blank's layer has as many cations as this one. What HSE06 adds to the blank is taken from a blank with eight. No cell was tested for whether bonds still join the silica to the hafnia.", "check_against_measurements": "At this dose the method failed its check. With La, Al and Y, mean shifts from the blank were 0.37 V off, where predicting no shift gives 0.29, though the three came out in the measured order. From the stack with no layer, which wasn't the check's zero, they were 0.20 V off. The measured values were interpolated or scaled from other doses, and the other elements and quantities are unchecked at this one. No measured shift was compared for Ho.", "limits": "There is no silicon channel, gate metal or fixed charge, and the layer was put at the interface by hand. The potentials have no explicit long-range electrostatics. PET-MAD's energies favour large dipoles more than r²SCAN's do, so it probably exaggerates differences between layers. The slab's free faces can set its gap. The melt's height is fixed by an assumed volume for each oxide, which the added thickness mostly repeats.", "note": "This is one small glass. Its step scatters from glass to glass by 0.6 to 1.2 V, depending on the layer, so only the mean of many is a prediction. A state's shares are as our DFT code divides it among the atoms, and another division would give other shares.", "caution": "Some of these results are doubtful; see the notes after them.", "zero_of_the_shifts": "The blank only adds HfO₂ to HfO₂, which should shift nothing, yet its vacuum step lies 0.41 ± 0.05 V from that of the stack with no layer, for an unknown cause. So the zero of these shifts is unsure by about that much, and those from the blank were mostly more negative than the measured ones.", "threshold_shift_of_all_cells_V": {"mean": -0.715, "standard_error": 0.075, "cells": 128, "mean_from_the_stack_with_no_layer": -0.305}, "r2SCAN": {"vacuum_step_hafnia_less_silica_eV": -2.112, "slab_gap_eV": 3.166, "highest_filled_state_shares": {"Si": 0.03, "O": 0.94, "Hf": 0.0, "Ho": 0.03}, "lowest_empty_state_shares": {"Si": 0.0, "O": 0.45, "Hf": 0.54, "Ho": 0.0}, "threshold_shift_V": 0.596, "largest_force_left_eV_per_angstrom": 0.09, "dopants": {"Ho": {"effective_coordination_number": 5.16, "oxygen_bond_angstrom": 2.242, "share_of_its_oxygens_on_Si": 0.41, "share_of_its_oxygens_on_Hf": 0.41}}, "Si_O_Si_bridges": 42, "oxygens_on_one_Si": 12, "O_O_bonds": 0}, "structure_from_the_learned_potentials": {"cell_angstrom": [10.5, 10.5, 31.0], "elements": "Si Si O O O Si O Si Si O O Si O O Si O O O O O O Si O O Si Si Si Si O O O Si O O O O Si O Si O O O O O Si O O O Si O O Si O Si O O Si O O O Si O Si O O O O O Si O Si O Hf O Hf O O O O O O O O O Hf Hf Hf Hf O O O O O O O Hf Hf Hf O O O O O Hf Hf O O O O Hf O Hf O O O Hf O Hf Hf O Hf O O Hf O O O O Hf Hf Hf O Hf O O O O O Hf O Hf O O O O Ho Ho Ho O Ho O O Ho Ho Ho O Ho Ho O O O O O O O O O O O Ho O Ho O Ho", "tags": "110100111011100001001011010000100110001000000011011111000101111100111011111111111121212121222112112221222221222212122122121212212121112121111222111111111111111111111111111111", "positions_angstrom": [[9.027, 4.272, 13.24], [5.708, 7.536, 9.792], [6.332, 1.3, 5.429], [4.993, 2.499, 10.956], [5.314, 8.679, 8.637], [4.929, 1.329, 6.283], [4.069, 4.688, 12.031], [8.057, 4.952, 10.538], [1.409, 9.239, 10.455], [9.841, 3.925, 7.156], [4.528, 6.491, 10.176], [6.291, 4.112, 14.588], [10.208, 1.255, 11.4], [1.359, 10.039, 5.676], [8.41, 9.022, 7.624], [3.289, 8.158, 5.856], [5.456, 6.79, 6.653], [8.959, 4.138, 11.63], [3.045, 9.826, 7.869], [9.927, 9.384, 7.194], [10.068, 10.369, 13.776], [8.284, 3.799, 7.618], [2.34, 1.964, 10.911], [1.603, 9.667, 12.031], [10.483, 0.13, 6.321], [1.328, 3.663, 14.001], [7.74, 1.018, 6.204], [6.879, 6.454, 7.347], [4.402, 2.863, 6.363], [0.426, 1.409, 7.191], [1.077, 0.134, 9.595], [3.821, 6.833, 6.635], [3.861, 0.31, 5.593], [5.86, 8.98, 13.824], [8.902, 9.126, 11.781], [8.003, 7.577, 7.018], [0.567, 2.962, 7.583], [3.082, 6.84, 8.114], [0.857, 1.614, 10.25], [7.867, 2.301, 7.19], [8.279, 9.181, 9.216], [9.19, 0.723, 5.45], [6.716, 6.516, 8.966], [3.444, 5.372, 6.009], [4.472, 10.071, 8.642], [1.948, 3.514, 7.008], [6.032, 5.667, 14.256], [4.284, 0.161, 10.136], [2.856, 9.693, 6.239], [7.862, 3.76, 14.278], [6.559, 4.756, 11.223], [3.398, 5.802, 9.271], [6.074, 8.109, 11.241], [9.308, 0.199, 12.356], [8.104, 3.951, 9.21], [0.556, 2.949, 9.201], [3.469, 4.04, 6.958], [8.58, 6.598, 10.638], [7.447, 10.14, 6.986], [8.08, 7.56, 15.476], [5.368, 3.817, 11.828], [4.007, 0.607, 12.574], [2.616, 5.351, 11.863], [2.718, 6.758, 12.647], [3.98, 4.497, 8.464], [5.157, 0.792, 7.817], [2.215, 5.429, 10.289], [2.793, 8.496, 10.206], [3.832, 1.362, 11.132], [7.414, 4.981, 6.922], [9.06, 8.237, 10.404], [9.129, 5.85, 13.607], [6.064, 4.304, 20.038], [3.944, 8.002, 19.65], [7.929, 2.116, 21.418], [9.366, 3.365, 21.958], [9.438, 6.122, 17.892], [9.053, 0.549, 20.954], [1.98, 5.849, 21.239], [9.582, 6.438, 20.898], [5.981, 5.442, 18.303], [9.385, 8.617, 22.008], [2.327, 9.773, 25.562], [5.707, 7.899, 21.896], [2.324, 3.089, 24.036], [4.305, 6.558, 18.176], [5.824, 8.338, 24.042], [7.72, 7.405, 21.414], [4.075, 6.934, 23.556], [5.96, 2.885, 21.77], [9.326, 9.769, 25.567], [7.574, 9.456, 23.749], [2.324, 1.713, 25.509], [1.603, 2.634, 18.654], [2.49, 3.191, 21.768], [4.077, 0.424, 25.134], [5.338, 9.59, 19.308], [2.531, 4.109, 19.866], [2.325, 6.963, 25.512], [0.575, 9.456, 23.746], [0.578, 6.935, 23.555], [7.799, 3.05, 19.621], [0.575, 4.206, 23.744], [5.825, 3.09, 24.037], [7.576, 0.422, 25.135], [2.323, 4.521, 25.563], [7.573, 6.936, 23.556], [4.316, 5.388, 20.395], [4.074, 1.685, 23.553], [7.575, 5.673, 25.135], [0.577, 1.684, 23.551], [9.325, 3.089, 24.036], [7.078, 5.592, 20.997], [5.826, 4.518, 25.566], [5.138, 0.169, 20.951], [4.075, 5.673, 25.137], [7.576, 1.685, 23.552], [8.618, 10.206, 19.087], [0.576, 5.672, 25.134], [9.326, 6.96, 25.509], [0.692, 9.712, 21.439], [4.075, 4.207, 23.748], [2.224, 8.418, 21.932], [9.325, 8.339, 24.04], [2.15, 0.534, 20.876], [4.078, 9.459, 23.745], [9.325, 1.709, 25.505], [2.454, 5.697, 18.496], [2.326, 8.339, 24.039], [3.856, 1.61, 21.325], [0.576, 0.424, 25.132], [9.936, 1.047, 18.39], [3.796, 7.072, 21.442], [7.396, 8.545, 19.77], [5.824, 9.767, 25.571], [1.224, 10.301, 16.241], [9.326, 4.519, 25.564], [0.473, 9.102, 19.582], [10.004, 3.033, 18.615], [9.707, 3.593, 16.896], [0.189, 5.14, 21.766], [5.826, 1.707, 25.504], [7.576, 4.207, 23.746], [5.822, 6.958, 25.512], [5.628, 8.217, 17.705], [1.677, 0.429, 18.24], [4.806, 9.006, 15.722], [9.891, 9.132, 15.674], [10.217, 3.396, 13.901], [3.821, 8.681, 12.121], [2.148, 2.342, 14.28], [0.146, 8.224, 10.107], [9.863, 5.462, 15.766], [0.499, 6.794, 19.065], [2.341, 6.862, 14.835], [8.942, 9.005, 17.595], [6.03, 0.77, 13.559], [1.808, 0.254, 13.997], [4.043, 0.121, 18.137], [0.405, 4.437, 19.896], [3.85, 6.984, 16.331], [0.525, 7.36, 15.796], [6.816, 0.443, 18.588], [3.103, 8.95, 14.351], [7.895, 0.874, 12.639], [5.835, 3.458, 15.978], [1.461, 4.848, 15.111], [5.668, 3.17, 13.318], [5.523, 0.577, 15.657], [7.237, 7.267, 13.414], [1.569, 4.362, 12.547], [5.469, 1.8, 17.329], [4.29, 2.838, 19.63], [7.614, 7.234, 17.577]]}, "structure_after_r2SCAN": {"cell_angstrom": [10.5, 10.5, 31.0], "elements": "Si Si O O O Si O Si Si O O Si O O Si O O O O O O Si O O Si Si Si Si O O O Si O O O O Si O Si O O O O O Si O O O Si O O Si O Si O O Si O O O Si O Si O O O O O Si O Si O Hf O Hf O O O O O O O O O Hf Hf Hf Hf O O O O O O O Hf Hf Hf O O O O O Hf Hf O O O O Hf O Hf O O O Hf O Hf Hf O Hf O O Hf O O O O Hf Hf Hf O Hf O O O O O Hf O Hf O O O O Ho Ho Ho O Ho O O Ho Ho Ho O Ho Ho O O O O O O O O O O O Ho O Ho O Ho", "tags": "110100111011100001001011010000100110001000000011011111000101111100111011111111111121212121222112112221222221222212122122121212212121112121111222111111111111111111111111111111", "positions_angstrom": [[8.973, 4.523, 13.236], [5.706, 7.548, 9.795], [6.332, 1.3, 5.429], [5.032, 2.553, 10.978], [5.314, 8.679, 8.637], [4.929, 1.329, 6.283], [3.945, 4.718, 11.929], [8.007, 5.027, 10.487], [1.435, 9.31, 10.418], [9.841, 3.925, 7.156], [4.533, 6.507, 10.162], [6.24, 4.538, 14.452], [10.193, 1.312, 11.311], [1.359, 10.039, 5.676], [8.41, 9.022, 7.624], [3.289, 8.158, 5.856], [5.456, 6.79, 6.653], [8.852, 4.264, 11.648], [3.045, 9.826, 7.869], [9.927, 9.384, 7.194], [10.128, 10.576, 13.667], [8.284, 3.799, 7.618], [2.332, 2.042, 10.875], [1.628, 9.816, 11.963], [10.483, 0.13, 6.321], [1.227, 3.994, 13.992], [7.74, 1.018, 6.204], [6.879, 6.454, 7.347], [4.402, 2.863, 6.363], [0.426, 1.409, 7.191], [1.109, 0.183, 9.534], [3.821, 6.833, 6.635], [3.861, 0.31, 5.593], [5.816, 9.354, 13.753], [8.887, 9.19, 11.773], [8.003, 7.577, 7.018], [0.567, 2.962, 7.583], [3.082, 6.84, 8.114], [0.865, 1.644, 10.201], [7.867, 2.301, 7.19], [8.279, 9.181, 9.216], [9.19, 0.723, 5.45], [6.716, 6.516, 8.966], [3.444, 5.372, 6.009], [4.472, 10.071, 8.642], [1.948, 3.514, 7.008], [6.08, 6.059, 13.966], [4.287, 0.216, 10.135], [2.856, 9.693, 6.239], [7.799, 4.082, 14.292], [6.479, 4.861, 11.078], [3.4, 5.814, 9.268], [6.067, 8.165, 11.231], [9.297, 0.302, 12.28], [8.104, 3.951, 9.21], [0.556, 2.949, 9.201], [3.469, 4.04, 6.958], [8.576, 6.671, 10.592], [7.447, 10.14, 6.986], [8.271, 8.014, 15.304], [5.315, 3.97, 11.744], [3.939, 0.778, 12.56], [2.561, 5.538, 11.842], [2.785, 6.918, 12.669], [3.98, 4.497, 8.464], [5.157, 0.792, 7.817], [2.166, 5.578, 10.265], [2.822, 8.562, 10.201], [3.824, 1.457, 11.079], [7.414, 4.981, 6.922], [9.079, 8.275, 10.393], [9.098, 6.126, 13.5], [6.09, 5.09, 19.732], [3.896, 8.792, 19.394], [7.903, 2.929, 21.133], [9.338, 4.217, 21.636], [9.245, 6.66, 17.739], [8.996, 1.371, 20.62], [2.003, 6.658, 20.963], [9.582, 7.307, 20.543], [6.052, 6.22, 18.026], [9.37, 9.483, 21.686], [2.319, 10.691, 25.244], [5.689, 8.784, 21.549], [2.316, 4.007, 23.719], [4.353, 7.281, 17.987], [5.816, 9.256, 23.724], [7.724, 8.215, 21.114], [4.067, 7.853, 23.238], [5.952, 3.766, 21.478], [9.318, 10.688, 25.249], [7.566, 10.375, 23.432], [2.316, 2.631, 25.191], [1.575, 3.372, 18.429], [2.502, 4.032, 21.466], [4.069, 1.342, 24.816], [5.339, 10.306, 19.164], [2.51, 4.895, 19.541], [2.317, 7.882, 25.194], [0.567, 10.375, 23.428], [0.57, 7.854, 23.237], [7.794, 3.828, 19.328], [0.567, 5.125, 23.426], [5.817, 4.008, 23.719], [7.568, 1.341, 24.817], [2.314, 5.44, 25.245], [7.565, 7.855, 23.238], [4.332, 6.202, 20.041], [4.066, 2.604, 23.235], [7.567, 6.591, 24.817], [0.569, 2.603, 23.233], [9.317, 4.007, 23.718], [7.068, 6.409, 20.702], [5.818, 5.436, 25.248], [5.22, 1.067, 20.691], [4.066, 6.591, 24.819], [7.568, 2.603, 23.234], [8.592, 10.974, 18.792], [0.568, 6.591, 24.816], [9.317, 7.878, 25.191], [0.712, 10.487, 21.104], [4.067, 5.125, 23.43], [2.241, 9.256, 21.636], [9.317, 9.257, 23.723], [2.154, 1.347, 20.589], [4.07, 10.378, 23.427], [9.317, 2.627, 25.187], [2.448, 6.472, 18.194], [2.318, 9.258, 23.721], [3.848, 2.445, 21.016], [0.568, 1.342, 24.815], [9.94, 1.766, 18.102], [3.747, 7.852, 21.151], [7.35, 9.336, 19.485], [5.816, 10.685, 25.253], [1.311, 10.808, 16.065], [9.318, 5.438, 25.246], [0.568, 9.875, 19.259], [9.97, 3.762, 18.399], [9.678, 4.204, 16.664], [0.177, 6.008, 21.4], [5.818, 2.625, 25.186], [7.568, 5.125, 23.429], [5.814, 7.876, 25.194], [5.59, 8.948, 17.489], [1.679, 1.149, 18.022], [4.678, 9.579, 15.549], [10.056, 9.575, 15.61], [10.147, 3.618, 13.876], [3.793, 8.863, 12.108], [2.112, 2.71, 14.271], [0.164, 8.296, 10.127], [9.764, 6.056, 15.639], [0.447, 7.573, 18.517], [2.37, 7.189, 14.847], [9.02, 9.59, 17.449], [5.998, 1.127, 13.387], [1.819, 0.627, 13.812], [3.991, 0.836, 17.998], [0.408, 5.272, 19.565], [4.027, 7.459, 16.077], [0.657, 7.784, 16.104], [6.792, 1.149, 18.276], [2.971, 9.26, 14.252], [7.894, 0.973, 12.57], [5.652, 4.093, 15.864], [1.332, 5.266, 15.016], [5.662, 3.463, 13.267], [5.452, 1.121, 15.445], [7.274, 7.703, 13.281], [1.44, 4.633, 12.509], [5.355, 2.386, 17.108], [4.278, 3.634, 19.325], [7.582, 7.915, 17.36]]}, "notes_on_the_results": {"known_limit": "Where our DFT code holds a lanthanide's 4f shell in the core, it uses pslibrary's PAW files with an added f projector. That projector was set by agreement with VASP, so a repeat in VASP isn't wholly independent. "}, "run_times": ["melt and quench of 2 cells with the learned potential PET-MAD, 64 runs (174 atoms): 2,765 to 5,926 s each on 4 vCPUs (AMD EPYC, Intel Xeon).", "r²SCAN relaxation in our DFT code, 128 runs (174 atoms): 174 to 1,104 s each on 16 vCPUs (AMD EPYC, Intel Xeon).", "HSE06 single point in our DFT code, 4 runs (174 atoms): 585 to 1,023 s each on 16 vCPUs (AMD EPYC, Intel Xeon)."]}